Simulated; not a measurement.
{"formula": "Mg3Nb2O8", "space_group": "Cmce", "property": "surface energy and band edges", "of": {"face": "(0 1 0)", "termination": "half a plane of MgO2, with 2 O at 1.39 Å beneath it as cut"}, "method": {"name": "r²SCAN on a slab, with HSE06 for the band edges that are marked so", "program": "dft", "known_error": "In our tests on ten faces, ionisation energies were on average 0.4 eV off in HSE06 and 0.8 in r²SCAN, and up to 1.1 and 1.7 too low (MgO), and seven faces' affinities 0.3 and 0.4 eV off on average, and up to 0.9 and 1.2; the surface energy is untested."}, "notes": ["The band edges are the crystal's own, and leave out the face's states in the gap.", "The cut leaves half of one plane on each side, and a face that ends in a whole plane can have very different values.", "The cut breaks 26.7 Mg–O (2.08 to 2.17 Å) bonds per nm², for the two new faces together.", "The slab is bare and stoichiometric. A learned potential (PET-OMat) chose its cut and starting positions, from which r²SCAN relaxed it, with its middle held. A reconstruction may have been missed.", "The remaining notes are on the crystal's structure and ground state.", "In a wide-gap oxide of Ti, V, Nb, Ta, Mo or W, the gap in r²SCAN is typically 0 to 15% below the measured edge of absorption, by our tests."], "caution": "Some of these results are doubtful; see the notes after them.", "structure": {"cell": {"a": 6.124, "b": 11.861, "c": 8.574}, "sites": [["Mg", "4a", 0, 0, 0], ["Mg", "8e", 0.25, 0.1305, 0.25], ["Nb", "8f", 0, 0.1246, 0.6176], ["O", "8f", 0, 0.0012, 0.2423], ["O", "8f", 0, 0.2434, 0.2322], ["O", "16g", 0.2418, 0.1162, 0.4917]], "relaxed_in": "r²SCAN", "starting_structure": "a guess, made by putting other elements into another crystal's structure, and relaxing or resizing it with learned potentials", "slab": {"atoms": 78, "thickness_A": 17.8, "surface_cell": {"a": 6.12, "b": 8.57, "gamma": 90.0}}}, "values": {"surface_energy_J_per_m2": 1.43, "ionisation_energy_eV": 7.7, "electron_affinity_eV": 2.71, "ionisation_energy_hse06_eV": 8.5, "electron_affinity_hse06_eV": 2.39, "gap_at_face_eV": 4.25, "filled_surface_states_above_valence_top_eV": 0.74, "tensile_surface_stress_averaged_over_directions_N_per_m": -1.5, "outer_atoms_move_out_from_slab_middle_A": {"Mg": -0.28, "O": {"least": -0.06, "greatest": 0.05}}}, "ground_state": {"method": "r²SCAN", "program": "dft", "energy_above_hull_meV_per_atom": 46, "magnetic_order": "none"}, "notes_on_the_results": {"notes": ["The surface stress isn't converged with thickness: a thinner slab gives -1.2 N/m.", "Another cut of this face gives 1.42 J/m²."]}, "run_times": {"this_property": ["The learned potential PET-OMat, first guess at the structure, which DFT may not use (26 atoms): 8 s on 4 vCPUs (Intel Xeon).", "The learned potential PET-OMat, screening and relaxations of candidate slabs, 5 runs: from 1.9 min (at most 128 atoms, 1 face) to 14 min (at most 128 atoms, 12 faces) on 16 vCPUs, summing to 30 min.", "r²SCAN relaxation in a fixed cell, 8 runs (cell with vacuum): from 14 s (52 atoms, 6 k-points, 6 steps) to 39 s (78 atoms, 6 k-points, 6 steps) on 16 vCPUs, summing to 3.6 min.", "r²SCAN single point, 8 runs (cell with vacuum): from 12 s (52 atoms, 12 k-points) to 28 s (78 atoms, 12 k-points) on 16 vCPUs, summing to 2.5 min.", "r²SCAN single point, 7 runs: from 17 s (26 atoms, 36 k-points) to 68 s (52 atoms, 4 k-points, cell with vacuum) on 4 vCPUs, summing to 4.2 min.", "r²SCAN single point with band energies, 4 runs (78 atoms, cell with vacuum): from 27 s (12 k-points, bands at 16 k-points) to 57 s (9 k-points, bands at 16 k-points) on 16 vCPUs (AMD EPYC), summing to 3.0 min.", "r²SCAN single point with band energies, 2 runs (26 atoms, bands at 1 k-point): 12 s (3×3×3 k-mesh) and 15 s (32 k-points) on 4 vCPUs (Intel Xeon).", "HSE06 single point with band energies (26 atoms, 3×3×3 k-mesh, bands at 4 k-points): 16 s on 16 vCPUs (AMD EPYC).", "HSE06 single point, 4 runs (52 atoms, 4 k-points, cell with vacuum): 40 to 97 s each on 16 vCPUs, summing to 4.1 min.", "Together these used 12 vCPU-hours.", "These runs were for 4 cuts of its faces together."]}}